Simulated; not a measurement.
{"formula": "La2Cu5Al5", "space_group": "Pmmm", "property": "electric field gradients and quadrupole couplings", "method": {"name": "r²SCAN", "program": "dft", "known_error": "In our tests on 74 crystals, 83 quadrupole couplings of various elements lay typically 10% from the measured ones, and within 25% four times in five, though small ones can be far off."}, "notes": ["The gradients are for atoms at rest. Vzz is the tensor's principal value of largest size. A coupling is the size of eQVzz/h, for the isotope's tabulated quadrupole moment Q (Stone, IAEA, INDC(NDS)-0833, 2021). A site's number counts its element's sites in the structure's order."], "caution": "Some of these results are doubtful; see the notes after them.", "structure": {"cell": {"a": 4.145, "b": 5.405, "c": 9.239}, "sites": [["La", "1a", 0, 0, 0], ["La", "1g", 0, 0.5, 0.5], ["Cu", "1d", 0.5, 0, 0.5], ["Cu", "2q", 0, 0, 0.3376], ["Cu", "2r", 0, 0.5, 0.1671], ["Al", "1f", 0.5, 0.5, 0], ["Al", "4v", 0.5, 0.2484, 0.2593]], "relaxed_in": "r²SCAN", "starting_structure": "a calculated one from the Alexandria database"}, "values": {"sites": {"La1": {"Vzz_1e21_V_per_m2": 4.53, "asymmetry": 0.07, "isotope": "139La", "quadrupole_coupling_size_MHz": 22.6, "highest_NQR_line_MHz": 4.84}, "La2": {"Vzz_1e21_V_per_m2": 3.3, "asymmetry": 0.1, "isotope": "139La", "quadrupole_coupling_size_MHz": 16.4, "highest_NQR_line_MHz": 3.51}, "Cu1": {"Vzz_1e21_V_per_m2": -2.87, "asymmetry": 0.43, "Vzz_axis": "along a", "isotope": "63Cu", "quadrupole_coupling_size_MHz": 15.3, "highest_NQR_line_MHz": 7.86}, "Cu2": {"Vzz_1e21_V_per_m2": -2.54, "asymmetry": 0.7, "Vzz_axis": "along a", "isotope": "63Cu", "quadrupole_coupling_size_MHz": 13.5, "highest_NQR_line_MHz": 7.28}, "Cu3": {"Vzz_1e21_V_per_m2": -1.18, "asymmetry": 0.33, "Vzz_axis": "along a", "isotope": "63Cu", "quadrupole_coupling_size_MHz": 6.26, "highest_NQR_line_MHz": 3.18}, "Al1": {"Vzz_1e21_V_per_m2": -0.71, "asymmetry": 0.67, "isotope": "27Al", "quadrupole_coupling_size_MHz": 2.53, "highest_NQR_line_MHz": 0.708}, "Al2": {"Vzz_1e21_V_per_m2": 0.57, "asymmetry": 0.7, "isotope": "27Al", "quadrupole_coupling_size_MHz": 2.03, "highest_NQR_line_MHz": 0.564}}}, "ground_state": {"method": "r²SCAN", "program": "dft", "energy_above_hull_meV_per_atom": 0, "magnetic_order": "none"}, "notes_on_the_results": {"notes": ["At Cu3, a coarser mesh of k-points changes the gradient by 6%.", "By Löwdin's projections, Cu1's d orbitals hold 9.72 electrons, and dxy + dx²−y² − (dxz + dyz)/2 − dz² is −0.03, with z along the axis of Vzz; Cu2's d orbitals hold 9.72 electrons, and dxy + dx²−y² − (dxz + dyz)/2 − dz² is +0.03, with z along the axis of Vzz; Cu3's d orbitals hold 9.70 electrons, and dxy + dx²−y² − (dxz + dyz)/2 − dz² is +0.04, with z along the axis of Vzz. These counts move charge from anions to cations, so they compare only between sites with like neighbours, and to about 0.03 electron. A positive imbalance makes Vzz more positive, but uneven p orbitals, which aren't counted, often outweigh it.", "At La1, La2, Al1 and Al2, a coarser mesh of k-points may change the gradient by up to a quarter, or by 0.04 × 10²¹ V/m² where it is small."]}, "run_times": {"this_property": ["r²SCAN single point with electric field gradients, 2 runs (12 atoms): 12 s (432 k-points) and 19 s (880 k-points) on 16 vCPUs (AMD EPYC).", "r²SCAN single point (12 atoms, 432 k-points): 14 s on 16 vCPUs (AMD EPYC).", "Together these used 12 vCPU-minutes."]}}